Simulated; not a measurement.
{"formula": "La6Ru3Bi", "space_group": "P2_1/m", "property": "electric field gradients and quadrupole couplings", "method": {"name": "r²SCAN", "program": "dft", "known_error": "In our tests on 74 crystals, 83 quadrupole couplings of various elements lay typically 10% from the measured ones, and within 25% four times in five, though small ones can be far off."}, "notes": ["The gradients are for atoms at rest. Vzz is the tensor's principal value of largest size. A coupling is the size of eQVzz/h, for the isotope's tabulated quadrupole moment Q (Stone, IAEA, INDC(NDS)-0833, 2021, and for Bi arXiv:2503.19488). A site's number counts its element's sites in the structure's order. The gradients are calculated with harder PAW data than usual, which can change the gradients at elements other than Bi by about a tenth.", "Spin–orbit coupling is left out, which can move the gradients at and beside Bi. In our tests it moved some heavy elements' by next to nothing, and Bi's in Bi₂Se₃ by over half."], "caution": "Some of these results are doubtful; see the notes after them.", "structure": {"cell": {"a": 12.002, "b": 4.436, "c": 11.888, "beta": 107.73}, "sites": [["La", "2e", 0.034, 0.25, 0.3956], ["La", "2e", 0.1057, 0.25, 0.9434], ["La", "2e", 0.3607, 0.25, 0.5585], ["La", "2e", 0.5701, 0.25, 0.9125], ["La", "2e", 0.7321, 0.25, 0.2306], ["La", "2e", 0.7977, 0.25, 0.7272], ["Ru", "2e", 0.0089, 0.25, 0.1706], ["Ru", "2e", 0.348, 0.25, 0.8811], ["Ru", "2e", 0.813, 0.25, 0.5036], ["Bi", "2e", 0.4274, 0.25, 0.3042]], "relaxed_in": "r²SCAN", "starting_structure": "a calculated one from the Alexandria database"}, "values": {"sites": {"La1": {"Vzz_1e21_V_per_m2": 9.52, "asymmetry": 0.35, "isotope": "139La", "quadrupole_coupling_size_MHz": 47.4, "highest_NQR_line_MHz": 10.0}, "La2": {"Vzz_1e21_V_per_m2": -13.2, "asymmetry": 0.29, "isotope": "139La", "quadrupole_coupling_size_MHz": 66.0, "highest_NQR_line_MHz": 14.0}, "La3": {"Vzz_1e21_V_per_m2": 6.62, "asymmetry": 0.04, "isotope": "139La", "quadrupole_coupling_size_MHz": 33.0, "highest_NQR_line_MHz": 7.07}, "La4": {"Vzz_1e21_V_per_m2": 23.1, "asymmetry": 0.01, "isotope": "139La", "quadrupole_coupling_size_MHz": 115, "highest_NQR_line_MHz": 24.7}, "La5": {"Vzz_1e21_V_per_m2": -12.3, "asymmetry": 0.84, "isotope": "139La", "quadrupole_coupling_size_MHz": 61.1, "highest_NQR_line_MHz": 12.1}, "La6": {"Vzz_1e21_V_per_m2": 18.3, "asymmetry": 0.1, "isotope": "139La", "quadrupole_coupling_size_MHz": 91.1, "highest_NQR_line_MHz": 19.5}, "Ru1": {"Vzz_1e21_V_per_m2": -10.5, "asymmetry": 0.21, "isotope": "101Ru", "quadrupole_coupling_size_MHz": 117, "highest_NQR_line_MHz": 34.8}, "Ru2": {"Vzz_1e21_V_per_m2": -12.6, "asymmetry": 0.1, "isotope": "101Ru", "quadrupole_coupling_size_MHz": 141, "highest_NQR_line_MHz": 42.1}, "Ru3": {"Vzz_1e21_V_per_m2": -4.61, "asymmetry": 0.91, "isotope": "101Ru", "quadrupole_coupling_size_MHz": 51.2, "highest_NQR_line_MHz": 13.7}, "Bi": {"Vzz_1e21_V_per_m2": 14.9, "asymmetry": 0.67, "Vzz_axis": "at 81° to its shortest bond (to La)", "isotope": "209Bi", "quadrupole_coupling_size_MHz": 152, "highest_NQR_line_MHz": 24.4}}}, "ground_state": {"method": "r²SCAN", "program": "dft", "energy_above_hull_meV_per_atom": 66, "magnetic_order": "none"}, "notes_on_the_results": {"notes": ["By Löwdin's projections, Bi's p orbital along the axis of Vzz holds 1.24 electrons, and the two across it 1.28 each on average. These counts move charge from anions to cations, so they compare only between sites with like neighbours, and to about 0.03 electron. In our tests an imbalance of under 0.2 electron followed the gradient poorly.", "At La1, La2, La3, La4, La5, La6, Ru1, Ru2 and Ru3, a coarser mesh of k-points may change the gradient by up to a quarter, or by 0.04 × 10²¹ V/m² where it is small.", "Where the asymmetry is near 1, Vzz's sign and axis say little.", "The remaining notes are on the crystal's structure and ground state.", "Started from a learned potential's guess instead, DFT relaxes the crystal into another form, with space group P2_1/m and 29.87 Å³ per atom, which is 4 meV per atom lower."]}, "run_times": {"this_property": ["r²SCAN single point with electric field gradients, 2 runs (20 atoms, 800 eV cutoff): 2.7 min (144 k-points) and 5.2 min (336 k-points) on 16 vCPUs (Intel Xeon).", "r²SCAN single point (20 atoms, 144 k-points): 65 s on 16 vCPUs (Intel Xeon).", "Together these used 2.4 vCPU-hours."]}}